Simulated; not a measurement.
{"formula": "CuPCl", "space_group": "R-3m", "property": "spin–orbit splittings at the band edges", "method": {"name": "r²SCAN with spin–orbit coupling", "program": "dft", "known_error": "In our tests on 11 semiconductors with no atom heavier than tellurium, r²SCAN's split-off energies were typically 5% under the measured ones (in Carrier and Wei, arXiv:cond-mat/0403409), while its gaps are usually too narrow, and its spin splittings have had only one test against measurement (Sakano et al., arXiv:1205.3005)."}, "notes": ["The bands, and so the gap, were made self-consistent with spin–orbit coupling, with no atom moved.", "The crystal has an inversion, which with time reversal keeps every level twofold, so no band's spins are split.", "Coordinates of k are in the reciprocal axes of the conventional cell.", "The remaining notes are on the crystal's structure and ground state.", "r²SCAN+rVV10 puts Cu's and Ag's filled d levels too high, so such a compound's gap is typically 1 to 2 eV too narrow, and can close."], "values": {"r²SCAN_gap_without_the_coupling_eV": 0.22, "r²SCAN_gap_with_the_coupling_eV": 0.22, "valence_top_at": "near k = (0.07, 0.08, 1.49)", "conduction_bottom_at": "zone-boundary point k = (0.5, 0, 0.5)", "valence_spin_splitting_meV": 0, "valence_spin_splitting_coefficient_α_eV_Å": 0, "conduction_spin_splitting_meV": 0, "conduction_spin_splitting_coefficient_α_eV_Å": 0}, "structure": {"cell": {"a": 3.449, "c": 32.422}, "sites": [["Cu", "6c", 0, 0, 0.0832], ["P", "6c", 0, 0, 0.1484], ["Cl", "6c", 0, 0, 0.3805]], "relaxed_in": "r²SCAN+rVV10", "starting_structure": "a guess, made by putting other elements into another crystal's structure, and relaxing or resizing it with learned potentials"}, "ground_state": {"method": "r²SCAN+rVV10", "program": "dft", "energy_above_hull_meV_per_atom": 0, "magnetic_order": "none"}, "notes_on_the_results": {"notes": ["Without the coupling, neither edge is a threefold level that lies clear of the other bands, so no split-off energy is given.", "The remaining notes are on the crystal's structure and ground state.", "The crystal's relaxation began in space group C2/m with 6 atoms in the primitive cell, and ended within 0.03 Å of the higher symmetry of space group R-3m."]}, "run_times": {"this_property": ["r²SCAN single point, 2 runs (6 atoms): 5 s (98 k-points) and 18 s (363 k-points) on 4 vCPUs (Intel Xeon).", "r²SCAN single point with band energies (6 atoms, 225 k-points, bands at 284 k-points): 17 s on 16 vCPUs (Intel Xeon).", "r²SCAN single point with band energies, 2 runs (6 atoms, 225 k-points): 14 s (bands at 26 k-points) and 16 s (bands at 61 k-points) on 4 vCPUs (Intel Xeon).", "r²SCAN+SOC single point with band energies (6 atoms, 128 k-points, with a search for the band edges over many further k-points): 11 s on 16 vCPUs (Intel Xeon).", "Together these used 11 vCPU-minutes."]}}